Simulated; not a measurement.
{"formula": "Cs5AgAs2", "space_group": "R-3m", "property": "spin–orbit splittings at the band edges", "method": {"name": "r²SCAN with spin–orbit coupling", "program": "dft", "known_error": "In our tests on 11 semiconductors with no atom heavier than tellurium, r²SCAN's split-off energies were typically 5% under the measured ones (in Carrier and Wei, arXiv:cond-mat/0403409), while its gaps are usually too narrow, and its spin splittings have had only one test against measurement (Sakano et al., arXiv:1205.3005)."}, "notes": ["The bands, and so the gap, were made self-consistent with spin–orbit coupling, with no atom moved.", "The crystal has an inversion, which with time reversal keeps every level twofold, so no band's spins are split.", "Coordinates of k are in the reciprocal axes of the conventional cell.", "The remaining notes are on the crystal's structure and ground state.", "The gap in r²SCAN+rVV10 is typically 20 to 30% too narrow, by our tests."], "values": {"r²SCAN_gap_without_the_coupling_eV": 1.2, "r²SCAN_gap_with_the_coupling_eV": 1.18, "valence_top_at": "zone-boundary point k = (0.5, 0, 0.5)", "conduction_bottom_at": "zone-boundary point k = (0, 0, 1.5)", "valence_spin_splitting_meV": 0, "valence_spin_splitting_coefficient_α_eV_Å": 0, "conduction_spin_splitting_meV": 0, "conduction_spin_splitting_coefficient_α_eV_Å": 0}, "structure": {"cell": {"a": 6.181, "c": 28.396}, "sites": [["Cs", "3a", 0, 0, 0], ["Cs", "6c", 0, 0, 0.1359], ["Cs", "6c", 0, 0, 0.2826], ["Ag", "3b", 0, 0, 0.5], ["As", "6c", 0, 0, 0.4114]], "relaxed_in": "r²SCAN+rVV10", "starting_structure": "a calculated one from the Alexandria database"}, "ground_state": {"method": "r²SCAN+rVV10", "program": "dft", "energy_above_hull_meV_per_atom": 0, "magnetic_order": "none"}, "notes_on_the_results": {"notes": ["Without the coupling, neither edge is a threefold level that lies clear of the other bands, so no split-off energy is given."]}, "run_times": {"this_property": ["r²SCAN single point, 2 runs (8 atoms): 10 s (32 k-points) and 19 s (196 k-points) on 4 vCPUs (Intel Xeon).", "r²SCAN single point with band energies, 2 runs (8 atoms, 32 k-points): 15 s (bands at 20 k-points) and 22 s (bands at 40 k-points) on 4 vCPUs (Intel Xeon).", "r²SCAN+SOC single point with band energies (8 atoms, 32 k-points, with a search for the band edges over many further k-points): 17 s on 16 vCPUs (Intel Xeon).", "Together these used 8.9 vCPU-minutes."]}}